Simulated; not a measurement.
{"formula": "La2ZnMnO6", "space_group": "P2_1/c", "property": "electric field gradients and quadrupole couplings", "method": {"name": "r²SCAN+U (U = 1.7 eV on Mn)", "program": "dft", "known_error": "In our tests on 74 crystals, none a known magnet or with a U, 83 quadrupole couplings lay typically 10% from the measured ones, but small ones can be far off, and in four salts with nearly degenerate d orbitals Fe's Mössbauer splittings were mostly 1.6 to 3 times too large."}, "notes": ["The gradients are for atoms at rest. Vzz is the tensor's principal value of largest size. A coupling is the size of eQVzz/h, for the isotope's tabulated quadrupole moment Q (Stone, IAEA, INDC(NDS)-0833, 2021). A site's number counts its element's sites in the structure's order.", "The gradients are those of the magnetic state, whose order, uneven filling of the orbitals or slight distortion can give a site a gradient or an asymmetry that the structure's symmetry forbids. Where it makes a site's atoms differ, the largest is given. An NQR line leaves out the hyperfine field of that order, which would split it.", "The remaining notes are on the crystal's structure and ground state.", "In our tests on oxides, the gap in r²SCAN with a U missed measured ones by 0.5 eV on average, and was about as often too wide as too narrow.", "r²SCAN+U can choose the wrong magnetic order, or give one to a crystal that really has none."], "caution": "Some of these results are doubtful; see the notes after them.", "values": {"sites": {"La": {"Vzz_1e21_V_per_m2": -10.6, "asymmetry": 0.25, "isotope": "139La", "quadrupole_coupling_size_MHz": 53.0, "highest_NQR_line_MHz": 11.3}, "Zn": {"Vzz_1e21_V_per_m2": -0.28, "asymmetry": 1.0, "isotope": "67Zn", "quadrupole_coupling_size_MHz": 0.814, "highest_NQR_line_MHz": 0.215}, "Mn": {"Vzz_1e21_V_per_m2": -0.29, "asymmetry": 0.32, "Vzz_axis": "at 26° to its shortest bond (to O)", "isotope": "55Mn", "quadrupole_coupling_size_MHz": 2.32, "highest_NQR_line_MHz": 0.682}, "O1": {"Vzz_1e21_V_per_m2": 6.95, "asymmetry": 0.12, "isotope": "17O", "quadrupole_coupling_size_MHz": 4.3, "highest_NQR_line_MHz": 1.29}, "O2": {"Vzz_1e21_V_per_m2": 6.87, "asymmetry": 0.17, "isotope": "17O", "quadrupole_coupling_size_MHz": 4.25, "highest_NQR_line_MHz": 1.27}, "O3": {"Vzz_1e21_V_per_m2": 6.88, "asymmetry": 0.17, "isotope": "17O", "quadrupole_coupling_size_MHz": 4.26, "highest_NQR_line_MHz": 1.27}}}, "structure": {"cell": {"a": 5.529, "b": 5.511, "c": 9.534, "beta": 125.23}, "sites": [["La", "4e", 0.2557, 0.0271, 0.7499], ["Zn", "2a", 0, 0, 0], ["Mn", "2d", 0.5, 0, 0.5], ["O", "4e", 0.1892, 0.0113, 0.2607], ["O", "4e", 0.2712, 0.7121, 0.038], ["O", "4e", 0.3288, 0.2305, 0.0388]], "relaxed_in": "r²SCAN+U (U = 1.7 eV on Mn)", "starting_structure": "a guess, made by putting other elements into another crystal's structure, and relaxing or resizing it with learned potentials"}, "ground_state": {"method": "r²SCAN+U", "program": "dft", "energy_above_hull_meV_per_atom": 0, "magnetic_order": "antiferromagnetic"}, "notes_on_the_results": {"notes": ["By Löwdin's projections, Mn's d orbitals hold 4.99 electrons, and dxy + dx²−y² − (dxz + dyz)/2 − dz² is 0.00, with z along the axis of Vzz. These counts move charge from anions to cations, so they compare only between sites with like neighbours, and to about 0.03 electron. A positive imbalance makes Vzz more positive, but uneven p orbitals, which aren't counted, often outweigh it.", "Where the asymmetry is near 1, Vzz's sign and axis say little."]}, "run_times": {"this_property": ["r²SCAN+U single point with electric field gradients (40 atoms, 96 k-points, spin-polarised): 2.2 min on 16 vCPUs (AMD EPYC).", "r²SCAN+U single point (40 atoms, 96 k-points, spin-polarised): 2.7 min on 16 vCPUs (AMD EPYC).", "Together these used 78 vCPU-minutes."]}}